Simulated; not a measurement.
{"formula": "PdSi4P4", "space_group": "P1", "property": "Bader charges", "method": {"name": "r²SCAN, with Bader's analysis of the density", "program": "our DFT code", "known_error": "In our tests on over 100 crystals, our DFT code's and VASP's mean charges of an element differed by 0.01 e in the median, and by about 0.3 e at most, in perchlorates, where our DFT code's match a calculation with all the electrons."}, "notes": ["Sites are numbered by element in the order of the structure's list, and are given only where an element's atoms differ by 0.05 e or more.", "A Bader charge is not an oxidation state: in a salt it's usually smaller, and in an alloy it also counts how the atoms share the space.", "Our own script averages the atoms' charges, and gives any maximum of the density on a bond between two like atoms of a non-metal or metalloid to those atoms.", "Electrons between the atoms, as in an electride, count as an atom's unless the density has a maximum there."], "caution": "The crystal's structure or ground state is in some doubt; see the notes after the results.", "values": {"mean_charges_e": {"Pd": -0.5, "Si": 1.64, "P": -1.51}, "charges_of_unlike_sites_e": {"Si1": 2.01, "Si2": 1.59, "Si3": 1.35, "Si4": 1.61, "P1": -1.42, "P2": -1.59, "P3": -1.32, "P4": -1.72}, "mean_basin_volumes_Å3": {"Pd": 19.8, "Si": 11.0, "P": 24.5}}, "structure": {"cell": {"a": 5.108, "b": 5.97, "c": 6.155, "alpha": 88.27, "beta": 71.89, "gamma": 65.99}, "sites": [["Pd", "1a", 0, 0, 0], ["Si", "1a", 0.2781, 0.3645, 0.3948], ["Si", "1a", 0.4258, 0.6277, 0.8343], ["Si", "1a", 0.7023, 0.7688, 0.2094], ["Si", "1a", 0.8935, 0.0024, 0.6531], ["P", "1a", 0.2005, 0.036, 0.3043], ["P", "1a", 0.4102, 0.2887, 0.7112], ["P", "1a", 0.6371, 0.4297, 0.1046], ["P", "1a", 0.8118, 0.6793, 0.5453]], "relaxed_in": "r²SCAN", "starting_structure": "a calculated one from the Alexandria database"}, "ground_state": {"method": "r²SCAN", "program": "our DFT code", "energy_above_hull_meV_per_atom": 47, "magnetic_order": "none"}, "notes_on_the_results": {"notes": ["The remaining notes are on the crystal's structure and ground state.", "The ground state's bands, in r²SCAN, touch or overlap only slightly, and that functional can close a real gap."]}, "run_times": {"this_property": ["Our DFT code, r²SCAN single point with Bader charges (9 atoms, 560 k-points): 19 s on 16 vCPUs (AMD EPYC)."]}}